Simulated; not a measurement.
{"property": "migration barrier, by several methods", "host": "GaN", "host_structure": "wurtzite", "defect": "interstitial Ni", "charge": 2, "unpaired_electrons": 2, "definition": "The highest point of the lowest path that was found on which the guest can travel without end in at least one direction, counted from the defect's lowest form (a form is a relaxed local minimum), at a fixed charge and spin. As for diffusion in equilibrium, the path needn't pass through that form, though a guest that starts there has to get out of it first. The guest may take a host atom's site while that atom stays beside it (within 3.3 Å for the lowest form, unless the path has a lower one, and about 4.7 Å on the way, or 0.3 Å more in the larger cell). It leaves out the energy to form the defect, and any trapping at others. That path is r²SCAN's, for travel within the (0 0 1) plane. A rough first look in r²SCAN tried the charges +2, +1 and 0. This one was taken as the lowest of those over part of the gap. It needn't be the stable one at a given Fermi level.", "in_every_method": "The structures are r²SCAN's, in fixed supercells on the host's r²SCAN lattice, and the other methods' values are at those. A method shares the doubts of those that it builds on. There is no zero-point, thermal or spin–orbit term, and the two functionals have no added dispersion term. The number of unpaired electrons is held. A charged cell has a uniform background, and no correction, which would nearly cancel in a barrier.", "check_against_measurements": "Only the two functionals were set against measurements of anything like this defect. The search can miss a lower form or path, which no later method would mend, and a measured barrier can include trapping or be along a harder direction.", "methods": [{"method": "r²SCAN", "program": "dft", "how": "Plane-wave PAW DFT, on the host's r²SCAN lattice, with the supercell fixed and all atoms free. Forms were relaxed from many starts and joined by climbing-image elastic bands, in r²SCAN at 420 eV, in 96 sites with one mean-value k-point. The search then went on from its low forms and hops in 300 sites with one mean-value k-point. In all it took 68 relaxations and 36 bands in r²SCAN. r²SCAN's barrier is from single points on the deciding structures, at 520 eV with 2×2×2 k-points. Those runs were made earlier, and aren't among the times below.", "known_error": "It missed 10 loosely measured barriers of interstitials, most in nitrides, by 0.43 eV on average (at worst 1.15 too low).", "barrier_eV": 1.5}, {"method": "HSE06", "program": "dft", "how": "r²SCAN's value, plus the change from r²SCAN to HSE06 in self-consistent single points, in 96 sites at 520 eV with one mean-value k-point.", "known_error": "With its own structures it did about as well as r²SCAN on those.", "doubts": ["Some of these results are doubtful; see the notes after them."], "barrier_eV": 1.79, "notes_on_the_results": {"doubts": ["In earlier runs, with structures that HSE06 relaxed itself, its barrier was 1.68 eV, so r²SCAN's may not suit this or the later methods."]}}, {"method": "RPA+ on r²SCAN's orbitals", "program": "dft", "how": "r²SCAN's value, plus the change from r²SCAN to exact exchange with random-phase correlation and a local short-range correction, evaluated once on r²SCAN's orbitals. That is for the whole cell of 96 sites at 500 eV, without the cores' correlation, at the one k-point (½, ½, 0).", "known_error": "It wasn't checked on this sort of defect, and was no nearer than r²SCAN to other guests' measured barriers. Another k-point moved its change by up to 0.24 eV in a test with a small gap, and by 0.03 or less in four others.", "barrier_eV": 1.61, "each_run_with_its_scf": ["46.2 minutes on 32 vCPUs, with 35 GiB", "45.3 minutes on 32 vCPUs, with 35 GiB"]}, {"method": "RPA+ on HSE06's orbitals", "program": "dft", "how": "HSE06's value, plus the change from HSE06 to exact exchange with random-phase correlation and a local short-range correction, evaluated once on HSE06's orbitals. That is for the whole cell of 96 sites at 500 eV, without the cores' correlation, at the one k-point (½, ½, 0).", "known_error": "It wasn't checked on this sort of defect, and was no nearer than r²SCAN to other guests' measured barriers. Other k-points moved its change by up to 0.05 eV in five hops in Si and Ge.", "barrier_eV": 1.74, "each_run_with_its_scf": ["64.8 minutes on 60 vCPUs, with 48 GiB", "88.5 minutes on 60 vCPUs, with 48 GiB"]}, {"method": "CCSD(T) embedded in RPA+", "program": "dft", "how": "The value in RPA+ on HSE06's orbitals, plus the change when coupled cluster with singles, doubles and perturbative triples replaces it for a region around the defect, in the same cell and at the same k-point. It keeps about 8 to 11 virtual natural orbitals for each occupied one, with an MP2 correction for more. The rest of the crystal stays in RPA+.", "known_error": "It wasn't checked on this sort of defect, and was no nearer than r²SCAN to other guests' measured barriers. A larger region or more virtual orbitals moved it by up to 0.03 eV in five simple closed-shell hops.", "why_null": "It wasn't run, since a region of whole shells, with all the nearest neighbours of the atoms that change, would have over about 33 occupied orbitals, the limit that was set for these machines' memory.", "barrier_eV": null}], "structures": {"about": "r²SCAN's places in the smaller cell, in Å, of the atoms near the change, at the minimum and then at the saddle, where like atoms are paired by nearness. The saddle needn't lie beside the minimum, so the arrows needn't show a single hop, and an atom's periodic image may be nearer to the guest than the place that is shown.", "unit_cell_ang": [[3.183, 0.0, 0.0], [-1.591, 2.757, 0.0], [0.0, 0.0, 5.183]], "supercell_ang": [[0.0, 0.0, -10.367], [9.549, -5.513, 0.0], [-9.549, -5.513, 0.0]], "atoms": ["Ni 0.00 0.00 0.00 → 1.56 -0.11 -0.03", "Ga 1.77 1.02 -1.00 → 1.59 1.22 -1.77", "N 1.56 0.90 1.04 → 1.59 0.94 1.34", "N 1.56 -0.90 -1.48 → 1.58 -0.97 -1.60", "N 3.29 1.90 -1.58 → 3.30 1.95 -1.66", "N 0.00 1.80 -1.49 → -0.12 1.95 -1.66", "N 0.00 -1.80 1.04 → 0.00 -1.88 1.11", "N -1.56 0.90 1.04 → -1.58 0.92 1.06", "N 1.60 0.92 -4.09 → 1.59 0.97 -3.98", "Ga 1.66 -0.96 1.78 → 1.60 -1.17 1.98", "Ga 0.00 -2.05 -1.00 → -0.09 -1.91 -0.88", "Ga -1.77 1.02 -1.00 → -1.59 0.93 -0.89", "N -1.56 -0.90 -1.48 → -1.60 -0.91 -1.52", "Ga 3.18 -1.84 -0.87 → 3.26 -1.90 -0.87", "Ga 0.00 1.92 1.78 → -0.06 1.87 1.77", "Ga -1.66 -0.96 1.78 → -1.60 -0.92 1.71", "Ga 3.22 1.86 -3.53 → 3.33 1.93 -3.62", "Ga 0.00 1.84 -3.49 → -0.15 1.93 -3.62", "N 3.20 -1.85 1.07 → 3.19 -1.88 1.11", "Ga 1.59 -0.92 -3.49 → 1.59 -0.97 -3.59", "Ga 3.21 3.71 -0.89 → 3.20 3.72 -0.89", "Ga 4.82 0.93 -0.89 → 4.77 0.93 -0.89", "Ga 0.00 3.68 -0.87 → -0.02 3.72 -0.89", "Ga 3.20 1.84 1.71 → 3.24 1.87 1.77"]}, "run_times": ["r²SCAN single point, in the DFT code, 2 runs (97 atoms): 18 to 23 s each on 16 vCPUs (AMD EPYC).", "HSE06 single point, in the DFT code, 2 runs (97 atoms): 136 to 223 s each on 16 vCPUs (AMD EPYC).", "RPA+ single point on r²SCAN's orbitals, in the DFT code, 2 runs (97 atoms): 2,719 to 2,777 s each on 32 vCPUs (AMD EPYC).", "RPA+ single point on HSE06's orbitals, in the DFT code, 2 runs (97 atoms): 3,887 to 5,314 s each on 60 vCPUs (Intel Xeon)."]}